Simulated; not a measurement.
{"material": "AuGa2", "structure_type": "space group Fm-3m", "space_group": "Fm-3m (225)", "method": "Plane-wave PAW DFT, on a perfect, fully ordered crystal. r²SCAN, PBEsol and RPBE each relaxed it at 0 K within its space group, and searched its primitive cell for a lower electronic or magnetic state. Each keeps its own lattice. The main method is r²SCAN, whose lattice and moments any further method takes, with no such search. Spin–orbit coupling is left out unless it's named. The linearised Boltzmann equation was solved with harmonic phonons and their couplings from density-functional perturbation theory. It leaves out thermal expansion, anharmonicity, defects, and scattering by other electrons or by spins. A mean resistivity is that of the mean conductivity. A mean free path is the Fermi surface's ρλ over the resistivity, unless it's weighted by the current.", "lab_check": "This method missed its lab check. At room temperature the main method differed from the measured phonon-limited resistivities of 10 compounds by a factor of 1.6 on average (7 too low). Studies of one compound can differ by 70%. It differed from 16 less certain values, most of which include defects' resistance, by a factor of 1.9 on average (15 too low).", "conventional_cell_by_method": {"r²SCAN": {"a_A": 6.0985}, "PBEsol": {"a_A": 6.0855}, "RPBE": {"a_A": 6.2821}}, "primitive_cell_in_r²SCAN": {"vectors_A": [[0.0, 3.0493, 3.0493], [3.0493, 0.0, 3.0493], [3.0493, 3.0493, 0.0]], "fractional_sites": [["Au", 0.0, 0.0, 0.0], ["Ga", 0.25, 0.25, 0.25], ["Ga", 0.75, 0.75, 0.75]]}, "by_method": {"r²SCAN": {"resistivity_uohm_cm": {"295 K": 10.2, "373 K": 13.0, "673 K": 23.6}, "at_295_K": {"mean_free_path_nm": 10.3, "current_weighted_mean_free_path_nm": 11.2}, "on_the_0_K_Fermi_surface": {"electron_phonon_coupling": 0.577, "transport_coupling": 0.531, "log_mean_phonon_meV": 8.74, "squared_plasma_energy_eV2": 59.8}}, "PBEsol": {"resistivity_uohm_cm": {"295 K": 9.5, "373 K": 12.1, "673 K": 22.0}, "at_295_K": {"mean_free_path_nm": 10.8, "current_weighted_mean_free_path_nm": 11.6}, "on_the_0_K_Fermi_surface": {"electron_phonon_coupling": 0.521, "transport_coupling": 0.479, "log_mean_phonon_meV": 8.91, "squared_plasma_energy_eV2": 58.2}}, "RPBE": {"resistivity_uohm_cm": {"295 K": 11.8, "373 K": 15.0, "673 K": 27.3}, "at_295_K": {"mean_free_path_nm": 8.9, "current_weighted_mean_free_path_nm": 9.36}, "on_the_0_K_Fermi_surface": {"electron_phonon_coupling": 0.61, "transport_coupling": 0.547, "log_mean_phonon_meV": 8.52, "squared_plasma_energy_eV2": 54.1}}, "r²SCAN with spin–orbit coupling": {"resistivity_uohm_cm": {"295 K": 11.1, "373 K": 14.1, "673 K": 25.5}, "at_295_K": {"mean_free_path_nm": 10.2, "current_weighted_mean_free_path_nm": 10.9}, "on_the_0_K_Fermi_surface": {"electron_phonon_coupling": 0.558, "transport_coupling": 0.522, "log_mean_phonon_meV": 9.26, "squared_plasma_energy_eV2": 53.0}}}, "mean_resistivity_at_295_K": {"range_across_methods_as_percent_of_their_mean": 21.0, "over_copper's_in_the_same_functional": {"r²SCAN": 6.17, "PBEsol": 5.86, "RPBE": 6.31, "r²SCAN with spin–orbit coupling": 6.68}}, "convergence_in_r²SCAN_at_295_K": {"meshes": {"electrons": [16, 16, 16], "phonons": [4, 4, 4], "scattering": [16, 16, 16]}, "compared_with": {"electrons": [24, 24, 24], "phonons": [6, 6, 6], "scattering": [24, 24, 24]}, "largest_change_of_the_resistivity_along_an_axis_percent": 0.0}, "run_times": ["r²SCAN relaxation of the crystal, with a search for lower electronic states, in the DFT code (3 atoms): 15 s on 32 vCPUs (AMD EPYC).", "PBEsol relaxation of the crystal, with a search for lower electronic states, in the DFT code (3 atoms): 11 s on 32 vCPUs (AMD EPYC).", "RPBE relaxation of the crystal, with a search for lower electronic states, in the DFT code (3 atoms): 14 s on 32 vCPUs (AMD EPYC).", "r²SCAN phonons and phonon-limited resistivity, in the DFT code (3 atoms): 355 s on 32 vCPUs (Intel Xeon).", "PBEsol phonons and phonon-limited resistivity, in the DFT code, 2 runs (3 atoms): 241 to 296 s each on 32 vCPUs (AMD EPYC 9755, Intel Xeon).", "RPBE phonons and phonon-limited resistivity, in the DFT code, 2 runs (3 atoms): 122 to 140 s each on 32 vCPUs (AMD EPYC).", "r²SCAN with spin–orbit coupling phonons and phonon-limited resistivity, in the DFT code, 2 runs (3 atoms): 953 to 1,602 s each on 32 vCPUs (AMD EPYC, AMD EPYC 9755).", "r²SCAN phonons and phonon-limited resistivity, in the DFT code, 2 runs (3 atoms): 33 to 79 s each on one H100."]}